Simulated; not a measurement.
{"fragment": "SiH3", "formula": "SiH3", "covered_by": "Br*, 8 in the cell, or 7.2 a nm²", "face": "Mo(321)", "about": "Part of a network of reactions for the thermal atomic layer deposition of Mo on itself. The slab was cut from the crystal at rev-vdW-DF2's lattice (a = 3.149 Å), and is 8.2 Å thick, with its lowest 45% of atoms held. It has narrow (110) terraces, between close-packed steps. In rev-vdW-DF2's tests of this slab with Cl, CO and an adatom, a finer k-mesh than the energies' moved an energy of adsorption by up to 0.02 eV (0.9%), a wider cell (where the site was the same) by 0.010 eV (0.5%), and more held layers by 0.007 eV (0.4%), where the percentages are of those energies' mean size.", "method": "Plane-wave PAW DFT in our DFT code. rev-vdW-DF2 made the structures and vibrations, from starts that learned potentials proposed, and r²SCAN+rVV10, optB88-vdW and RPBE are single points on those structures. optB88-vdW is close kin to rev-vdW-DF2, so their agreement shows little. RPBE has no dispersion, so it binds large fragments too weakly, to the slab and to each other. A star marks what is adsorbed. Energies are electronic, with no zero-point energy unless they say so. PET-MAD ran with D3 dispersion. The slab is Mo66, with its lowest 30 atoms held, in a cell of 1.11 nm² by 25 Å, with a dipole correction. Its k-mesh is 2×2 shifted for structures and 3×3 for energies, which are extrapolated from a Gaussian smearing of 0.2 eV. Each energy had a search for lower electronic states. rev-vdW-DF2's also tested for a magnet, and the other methods have spin only where it found one. In a bond or a structure the slab's atoms are marked (s) and the layer's (l), and z is from the slab's highest atom under the layer alone. Atoms count as bonded within 1.22 times the sum of their covalent radii plus 0.1 Å, and hollows of different stacking aren't told apart. Wavenumbers are with the slab held still, so by the reduced mass the stretch of a bond to one of its atoms is too low, by up to about half where that atom is much the lighter. The layer is held still too, so the stretch of a heavy atom's bond to one of its light atoms can be several times too low. The layer's copies are spectators, and whatever the equation names is added to them. Every structure has that same count, which stay whole on the slab but are arranged anew, and its energy is taken against the layer alone, as its own search arranged it, which needn't be the lowest way. What is added can squeeze the spectators into the rest of a small cell, which can cost more than on a wide face at this coverage. Only a metal atom that is added, bare or in a complex, may bond to spectators, and not if one of its ligands is their like. Any other bond to one counts as another species, and so as another step. Whether such a layer would form, or last at a process's temperature, isn't tested here.", "the_layer_alone_in_rev-vdW-DF2": {"copies_by_their_bonds": {"Br to 3 Mo": 5, "Br to 2 Mo": 3}}, "known_errors": ["Against 9 binding energies of H, O and small molecules on Ru, Rh and Ir, derived from measurements, the mean absolute error was 0.33 eV (29% of the mean size) in rev-vdW-DF2, 0.49 (43%) in r²SCAN+rVV10, 0.33 (29%) in optB88-vdW and 0.29 (25%) in RPBE. In rev-vdW-DF2, all of them were too strong. RPBE's error is mostly that of NH₃ and two alkanes, which it binds too weakly or not at all. In rev-vdW-DF2, 7 differences between them of over 0.2 eV (0.61 on average) were 25% off, and 100% had the right sign. So rev-vdW-DF2 missed our pass mark (0.2 eV and 25%, with differences under 50% off and 85% right in sign). Trends between faces are barely tested. No measured case had a halogen, a precursor or a large ligand, or was on Mo or a compound.", "That check is of clean faces. Among spectators only two values were checked, water's binding among O on Ru and CO's barrier to burning among O on Rh (with 0.44 of a layer, against the measured 0.5), and the mean absolute error was 0.18 eV (20% of the mean size) in rev-vdW-DF2, 0.33 (37%) in r²SCAN+rVV10, 0.18 (21%) in optB88-vdW and 0.27 (30%) in RPBE. These are too few for a pass.", "A lower arrangement may exist. A fragment that is no step's reactant has seldom had such a start.", "Of 161 random states and tops on covered faces, a search twice as long from another seed found one lower by over 0.1 eV for 29 (18%), by 1.12 eV at most, and only a higher one for 25. It found one for 1 of the 2 that had none.", "In 14 random cases with no spin in the narrower cells, VASP's r²SCAN+rVV10 gave the saddles' heights over their two ends within 0.008 eV of this program's on average (1.0% of their mean size), and 0.04 eV at worst."], "search": "The learned potential PET-MAD relaxed 68 starts, and then 32 changes to the lowest. Some were set aside, as it bonded to a spectator (16 starts); it broke up (11 starts). Another learned potential relaxed the lowest again. DFT relaxed 5 of the proposed structures.", "reaction": "SiH4(g) → SiH3* + 0.5 H2(g)", "its_energy_eV": {"covered": {"rev-vdW-DF2": -1.49, "r²SCAN+rVV10": -1.68, "optB88-vdW": -1.24, "RPBE": -0.66, "range": "1.02 eV, 80% of their mean size (0.44 eV without RPBE)", "signs": "agree"}, "clean": {"rev-vdW-DF2": -2.44, "r²SCAN+rVV10": -2.74, "optB88-vdW": -2.24, "RPBE": -1.89}}, "rise_from_the_clean_face_eV": {"rev-vdW-DF2": 0.95, "r²SCAN+rVV10": 1.05, "optB88-vdW": 1.01, "RPBE": 1.23, "range": "0.28 eV, 26% of their mean size (0.10 eV without RPBE)", "signs": "agree"}, "in_rev-vdW-DF2": {"bonded": "Si to 5 Mo; H to 1 Mo (×2)", "bonded_on_the_clean_face": "Si to 6 Mo; H to 1 Mo (×2)", "bonds_to_the_slab_Å": {"Si1–Mo(s)": [2.55, 2.56, 2.63, 2.92, 3.16], "H3–Mo(s)": [1.85], "H4–Mo(s)": [1.84]}, "own_bonds_Å": {"Si1–H2": 1.5, "Si1–H3": 1.73, "Si1–H4": 1.67}, "bader_charge_e": -0.46, "bader_charges_e": {"Si1": 1.19, "H2": -0.61, "H3": -0.5, "H4": -0.54}, "work_function_eV": {"the_layer_alone": 4.8, "with_it": 4.86}, "wavenumbers_cm-1": "166 262 290 432 471 653 746 943 1261 1403 1488 2097", "to_the_nearest_spectators_Å": ["H4–Br(l) 3.03", "Si1–Br(l) 3.36", "H3–Br(l) 3.44"], "structure_Å": "Si1 0.00 0.00 0.63; H2 -0.34 0.43 2.03; H3 0.25 -1.66 1.06; H4 1.61 0.38 0.84; Mo(s) -1.16 0.31 -1.62; Mo(s) 0.86 -1.55 -1.68; Mo(s) 1.83 0.89 -0.91; Mo(s) -0.17 2.78 -0.87; Mo(s) -1.12 -2.29 -0.01; Br(l) 4.33 -0.69 1.68; Br(l) -2.35 -1.80 2.23; Br(l) 2.38 -4.22 1.91"}, "doubts": ["Some of these results are doubtful; see the notes after them."], "notes_on_the_results": {"doubts": ["In rev-vdW-DF2 1 of 5 starts of SiH3* didn't stay as they were. The lowest of those became SiH2* + H*, 0.47 eV below the given state, which may be short-lived."]}, "run_times": ["a search for a fragment's layers with the learned potential PET-MAD (80 atoms): 1,200 s on 16 vCPUs (AMD EPYC).", "anneals by molecular dynamics, and relaxations with a learned potential, and not DFT (74 atoms): 99 s on one shared H100.", "relaxations with a learned potential, and not DFT, 2 runs (74 to 78 atoms): 1 to 2 s each on one shared H100.", "rev-vdW-DF2 relaxation of a slab in our DFT code, 9 runs (74 to 78 atoms): 63 to 280 s each on 16 vCPUs (AMD EPYC, Intel Xeon).", "rev-vdW-DF2 single point on a slab in our DFT code, with a search for lower electronic states, 3 runs (74 to 78 atoms): 50 to 382 s each on 16 vCPUs (AMD EPYC, Intel Xeon).", "a search for a fragment's poses with the learned potential PET-MAD (70 atoms): 117 s on 16 vCPUs (AMD EPYC).", "a search for a fragment's poses among spectators with the learned potential PET-MAD (78 atoms): 265 s on 16 vCPUs (Intel Xeon).", "r²SCAN+rVV10 single point on a slab in our DFT code, with a search for lower electronic states, 2 runs (74 to 78 atoms): 234 to 237 s each on 16 vCPUs (AMD EPYC, Intel Xeon).", "optB88-vdW single point on a slab in our DFT code, with a search for lower electronic states, 2 runs (74 to 78 atoms): 51 to 78 s each on 16 vCPUs (AMD EPYC).", "RPBE single point on a slab in our DFT code, with a search for lower electronic states, 2 runs (74 to 78 atoms): 62 to 71 s each on 16 vCPUs (AMD EPYC, Intel Xeon).", "rev-vdW-DF2 force constants of an adsorbate by finite differences in our DFT code (78 atoms): 298 s on 16 vCPUs (AMD EPYC)."]}